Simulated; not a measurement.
{"formula": "Sr3Ir2In3", "space_group": "C2/m", "property": "optical response and colour of a metal", "method": {"name": "r²SCAN", "program": "dft", "known_error": "In our tests on 21 metals, its reflectance near 633 nm missed the measured one by 4 percentage points in the median, but by 19 to 28 in copper, TiN and AuAl₂, and in an earlier test by 38 in VN."}, "notes": ["The spectrum is that of independent particles, without local fields or spin–orbit coupling. The free electrons' damping isn't calculated, but taken as 0.1 eV. The transitions between bands are smeared by 0.1 eV, and their lifetimes, which would smooth peaks and dips, are left out.", "A reflectance is a flat surface's at normal incidence, and the colour is that of its mirror reflection in daylight. They and ε are means over polarisations. The film is free-standing and has that mean ε, and the sunlight is AM1.5G. The sphere is far smaller than the wavelength, and a value for a range is a mean over photon energy.", "The lowest plasmon is taken as the first energy at which ε₁ rises through zero with an ε₂ under 2, or under 5 if that zero is sharp. The strongest peak of energy loss can lie far higher. Over 8 eV ε₁ often grazes zero, so the plasmon can be many eV wide, and another zero could have counted. Its energy hasn't been tested against measurement."], "structure": {"cell": {"a": 18.316, "b": 4.462, "c": 5.613, "beta": 98.62}, "sites": [["Sr", "2a", 0, 0, 0], ["Sr", "4i", 0.1609, 0, 0.5564], ["Ir", "4i", 0.2235, 0, 0.0596], ["In", "2d", 0, 0.5, 0.5], ["In", "4i", 0.3636, 0, 0.9433]], "relaxed_in": "r²SCAN", "starting_structure": "a calculated one from the Alexandria database"}, "values": {"unscreened_plasma_energy_of_free_electrons_eV": 3.29, "least_unscreened_plasma_energy_over_polarisations_eV": 2.01, "polarisation_of_plasmon_and_onset": "in the direction in which the crystal conducts best", "lowest_plasmon_eV": 11.13, "interband_onset_eV": null, "reflectance_percent": {"450 nm": 44, "550 nm": 47, "633 nm": 53, "650 nm": 54}, "permittivity_at_633_nm": {"ε1": -3.9, "ε2": 12}, "interband_ε2": {"0.5 eV": 64, "0.75 eV": 38, "1 eV": 28, "1.25 eV": 24, "1.5 eV": 19, "2 eV": 11, "3 eV": 8.9, "5 eV": 4.6}, "plasmonic_quality_−ε1/ε2_at_633_nm": 0.33, "colour_CIELAB": {"L*": 74, "a*": 5, "b*": 5, "C*": 7}, "sunlight_absorbed_by_an_opaque_piece_percent": 43, "daylight_through_a_10_nm_film_percent": 40, "width_of_hyperbolic_range_eV": 0.0, "absorption_of_a_small_sphere_in_water_um2_per_um3": {"400 to 700 nm": 25, "700 to 1350 nm": 6.6}, "mean_interband_ε2_from_800_to_2500_nm": 32}, "ground_state": {"method": "r²SCAN", "program": "dft", "energy_above_hull_meV_per_atom": 53, "magnetic_order": "none"}, "notes_on_the_results": {"notes": ["The free electrons' plasma energy is 3.29 eV (4.0 along b, 3.6 at 16° from a and 2.0 at 25° from c). The plasmon is given for light polarised in the direction in which the crystal conducts best. That polarisation's ε₁ first rises through zero at 5.80 eV, but with an ε₂ of 3.2 that is too damped to count as a plasmon. With such a loss a zero counts only if its width is under a fifth of its energy, and this one's width is 3.05 eV. The lowest zero that is sharp, or has little loss, is the plasmon at 11.13 eV.", "For light polarised in the direction in which the crystal conducts best, the ε₂ of the transitions between bands is already over 1 at 0.3 eV, the lowest energy that is looked at, so no onset is given. A clear window, in which it stays under 1 just above the plasmon, is looked for only where the plasmon lies under 5 eV.", "At 633 nm, depending on the polarisation, the reflectance runs from 52 to 54%, a contrast of 2 points.", "The absorption of a small sphere of it in water has no strong, clear peak between 0.5 and 5 eV, but rises to 100 μm² per μm³ by 5 eV. The sphere's plasmon needs ε₁ near −3.5 and a small ε₂.", "From 2.39 eV to 3.87 eV, ε₁ is negative for one polarisation and positive for another, and that is the widest of several such stretches. But to count as hyperbolic it has to be larger in size than ε₂ in both, and no such range is 0.05 eV wide. Within that stretch it comes nearest at 3.36 eV, where ε is −1.8 + 7.4i at 14° from a and 1.6 + 7.6i at 23° from c."]}, "run_times": {"this_property": ["r²SCAN single point with independent-particle optics (8 atoms, 280 k-points, 140-point k-mesh for the optics, 140 bands, k·p interpolation between the k-points): 2.4 min on 4 vCPUs (Intel Xeon)."]}}